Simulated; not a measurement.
{"formula": "Fe2CoCuN", "space_group": "P4/mmm", "property": "optical response and colour of a metal", "method": {"name": "r²SCAN", "program": "dft", "known_error": "In our tests on 21 metals, its reflectance near 633 nm missed the measured one by 4 percentage points in the median, but by 19 to 28 in copper, TiN and AuAl₂, and in an earlier test by 38 in VN."}, "notes": ["The spectrum is that of independent particles, without local fields or spin–orbit coupling. The free electrons' damping isn't calculated, but taken as 0.1 eV. The transitions between bands are smeared by 0.1 eV, and their lifetimes, which would smooth peaks and dips, are left out.", "A reflectance is a flat surface's at normal incidence, and the colour is that of its mirror reflection in daylight. They and ε are means over polarisations. The film is free-standing and has that mean ε, and the sunlight is AM1.5G. The sphere is far smaller than the wavelength, and a value for a range is a mean over photon energy. The dip is the lowest clear local minimum from 390 to 750 nm, and its place is only rough.", "r²SCAN puts the filled d bands of Cu too high, so any transitions from them begin too low, in a true metal by some tenths of an eV. These are the figures of the magnetic order that is given, and can change much with that order. The plasma energy and colour can be far off if the moments are false.", "The lowest plasmon is taken as the first energy at which ε₁ rises through zero with an ε₂ under 2, or under 5 if that zero is sharp. The strongest peak of energy loss can lie far higher. Over 8 eV ε₁ often grazes zero, so the plasmon can be many eV wide, and another zero could have counted. Its energy hasn't been tested against measurement.", "The remaining notes are on the crystal's structure and ground state.", "r²SCAN can give a metal moments that are too large, or that the real one lacks, and can choose the wrong order."], "structure": {"cell": {"a": 3.778, "c": 3.751}, "sites": [["Fe", "2e", 0, 0.5, 0.5], ["Co", "1a", 0, 0, 0], ["Cu", "1c", 0.5, 0.5, 0], ["N", "1b", 0, 0, 0.5]], "relaxed_in": "r²SCAN", "starting_structure": "a calculated one from the Alexandria database"}, "values": {"unscreened_plasma_energy_of_free_electrons_eV": 3.59, "least_unscreened_plasma_energy_over_polarisations_eV": 3.31, "polarisation_of_plasmon_and_onset": "across c", "lowest_plasmon_eV": 12.65, "interband_onset_eV": null, "reflectance_percent": {"450 nm": 44, "550 nm": 44, "633 nm": 48, "650 nm": 48}, "permittivity_at_633_nm": {"ε1": 2.9, "ε2": 16}, "dip_in_reflectance": {"wavelength_nm": 420, "reflectance_percent": 42}, "interband_ε2": {"0.5 eV": 35, "0.75 eV": 28, "1 eV": 26, "1.25 eV": 23, "1.5 eV": 16, "2 eV": 16, "3 eV": 13, "5 eV": 8.5}, "colour_CIELAB": {"L*": 73, "a*": 2, "b*": 1, "C*": 2}, "sunlight_absorbed_by_an_opaque_piece_percent": 49, "daylight_through_a_10_nm_film_percent": 30, "width_of_hyperbolic_range_eV": 0.0, "absorption_of_a_small_sphere_in_water_um2_per_um3": {"400 to 700 nm": 15, "700 to 1350 nm": 6.8}, "mean_interband_ε2_from_800_to_2500_nm": 25}, "ground_state": {"method": "r²SCAN", "program": "dft", "energy_above_hull_meV_per_atom": 158, "magnetic_order": "ferromagnetic"}, "notes_on_the_results": {"notes": ["The free electrons' plasma energy is 3.59 eV (3.7 across c and 3.3 along c). The plasmon is given for light polarised across c, where the crystal conducts best. That polarisation's ε₁ first rises through zero at 1.44 eV, but with an ε₂ of 19 that is too damped to count as a plasmon. The lowest zero that is sharp, or has little loss, is the plasmon at 12.65 eV.", "Up to 8 eV, the mean ε₂ of the transitions between bands has a local peak of 9.5 at 5.4 eV. For light polarised across c, the ε₂ of the transitions between bands is already over 1 at 0.3 eV, the lowest energy that is looked at, so no onset is given. A clear window, in which it stays under 1 just above the plasmon, is looked for only where the plasmon lies under 5 eV.", "At 633 nm, depending on the polarisation, it reflects 49% across c and 45% along c, a contrast of 3 points by the unrounded values.", "The absorption of a small sphere of it in water has no strong, clear peak between 0.5 and 5 eV, but rises to 46 μm² per μm³ by 5 eV. The sphere's plasmon needs ε₁ near −3.5 and a small ε₂.", "From 4.14 eV to 4.68 eV, ε₁ is negative for one polarisation and positive for another, and that is the widest of several such stretches. But to count as hyperbolic it has to be larger in size than ε₂ in both, and no such range is 0.05 eV wide. Within that stretch it comes nearest at 4.55 eV, where ε is −1.0 + 7.9i across c and 1.0 + 8.2i along c."]}, "run_times": {"this_property": ["r²SCAN single point with independent-particle optics (5 atoms, 1,600 k-points, 800-point k-mesh for the optics, 75 bands, k·p interpolation between the k-points, spin-polarised): 94 s on 4 vCPUs (AMD EPYC)."]}}